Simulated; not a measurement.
{"formula": "PtSi3As2", "space_group": "P1", "property": "electric field gradients and quadrupole couplings", "method": {"name": "r²SCAN", "program": "dft", "known_error": "In our tests on 74 crystals, 83 quadrupole couplings of various elements lay typically 10% from the measured ones, and within 25% four times in five, though small ones can be far off."}, "notes": ["The gradients are for atoms at rest. Vzz is the tensor's principal value of largest size. A coupling is the size of eQVzz/h, for the isotope's tabulated quadrupole moment Q (Stone, IAEA, INDC(NDS)-0833, 2021). A site's number counts its element's sites in the structure's order.", "Spin–orbit coupling is left out, which can move the gradients at and beside Pt. In our tests it moved some heavy elements' by next to nothing, and Bi's in Bi₂Se₃ by over half."], "caution": "Some of these results are doubtful; see the notes after them.", "values": {"sites": {"Pt1": {"Vzz_1e21_V_per_m2": null}, "Pt2": {"Vzz_1e21_V_per_m2": null}, "Si1": {"Vzz_1e21_V_per_m2": -4.31, "asymmetry": 0.21}, "Si2": {"Vzz_1e21_V_per_m2": 3.21, "asymmetry": 0.51}, "Si3": {"Vzz_1e21_V_per_m2": -3.82, "asymmetry": 0.26}, "Si4": {"Vzz_1e21_V_per_m2": -4.89, "asymmetry": 0.42}, "Si5": {"Vzz_1e21_V_per_m2": -0.96, "asymmetry": 0.79}, "Si6": {"Vzz_1e21_V_per_m2": -3.6, "asymmetry": 0.35}, "As1": {"Vzz_1e21_V_per_m2": 2.23, "asymmetry": 0.41, "Vzz_axis": "towards a neighbouring Si", "isotope": "75As", "quadrupole_coupling_size_MHz": 16.8, "highest_NQR_line_MHz": 8.62}, "As2": {"Vzz_1e21_V_per_m2": 2.39, "asymmetry": 0.88, "Vzz_axis": "at 23° to its shortest bond (to Si)", "isotope": "75As", "quadrupole_coupling_size_MHz": 18.0, "highest_NQR_line_MHz": 10.1}, "As3": {"Vzz_1e21_V_per_m2": -3.57, "asymmetry": 0.91, "Vzz_axis": "at 66° to its shortest bond (to Si)", "isotope": "75As", "quadrupole_coupling_size_MHz": 26.8, "highest_NQR_line_MHz": 15.2}, "As4": {"Vzz_1e21_V_per_m2": -1.96, "asymmetry": 0.58, "Vzz_axis": "at 45° to its shortest bond (to Si)", "isotope": "75As", "quadrupole_coupling_size_MHz": 14.8, "highest_NQR_line_MHz": 7.78}}}, "structure": {"cell": {"a": 4.981, "b": 5.672, "c": 8.334, "alpha": 91.86, "beta": 93.25, "gamma": 108.06}, "sites": [["Pt", "1a", 0, 0, 0], ["Pt", "1a", 0.1417, 0.277, 0.428], ["Si", "1a", 0.1945, 0.7468, 0.8361], ["Si", "1a", 0.3239, 0.0518, 0.2341], ["Si", "1a", 0.4845, 0.312, 0.6563], ["Si", "1a", 0.7251, 0.6182, 0.102], ["Si", "1a", 0.8125, 0.2491, 0.1872], ["Si", "1a", 0.8188, 0.9044, 0.5021], ["As", "1a", 0.3373, 0.4081, 0.9124], ["As", "1a", 0.4394, 0.6853, 0.3144], ["As", "1a", 0.6402, 0.9866, 0.7515], ["As", "1a", 0.9402, 0.5613, 0.5942]], "relaxed_in": "r²SCAN", "starting_structure": "a calculated one from the Alexandria database"}, "ground_state": {"method": "r²SCAN", "program": "dft", "energy_above_hull_meV_per_atom": 0, "magnetic_order": "none"}, "notes_on_the_results": {"notes": ["In 10²¹ V/m², Vzz comes out as −22.0 (asymmetry 0.46) at Pt1 and −17.7 (asymmetry 0.06) at Pt2. That isn't given as a value, since it's what is left of large parts that cancel, on which our codes have disagreed.", "By Löwdin's projections, As1's p orbital along the axis of Vzz holds 1.14 electrons, and the two across it 1.20 each on average; As2's p orbital along the axis of Vzz holds 1.18 electrons, and the two across it 1.19 each on average; As3's p orbital along the axis of Vzz holds 1.24 electrons, and the two across it 1.17 each on average. These counts move charge from anions to cations, so they compare only between sites with like neighbours, and to about 0.03 electron. In our tests an imbalance of under 0.2 electron followed the gradient poorly.", "Where the asymmetry is near 1, Vzz's sign and axis say little.", "The remaining notes are on the crystal's structure and ground state.", "At its size, the gap in r²SCAN is typically 20 to 40% too narrow, by our tests, and can be under half the real one."]}, "run_times": {"this_property": ["r²SCAN single point with electric field gradients (12 atoms, 192 k-points): 14 s on 16 vCPUs (AMD EPYC).", "r²SCAN single point (12 atoms, 192 k-points): 19 s on 16 vCPUs (AMD EPYC).", "Together these used 8.8 vCPU-minutes."]}}